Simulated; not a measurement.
{"formula": "Pb2Ti4O9F2", "space_group": "C2/m", "property": "elastic stiffness", "method": {"name": "r²SCAN, from the stresses under strains of about 1% with the atoms relaxed, at 0 K", "program": "dft", "known_error": "In our tests of r²SCAN on semiconductors and insulators without moments, the bulk modulus was typically 6% from the measured one (167 crystals), and the shear modulus 4%, mostly too high (57)."}, "notes": ["The constants are the independent ones, in Voigt's notation, with x along a and y in the plane of a and b.", "The first three moduli are a polycrystal's, as Hill's means of Reuss's and Voigt's bounds, and they give the sound speeds and the Debye temperature. The hydrostatic bulk modulus is a single crystal's, in the limit of zero pressure. The minimum conductivity is Cahill's estimate of what vibrations alone would carry in the same solid fully disordered, at high temperature, and isn't the crystal's.", "An elastically stable crystal can still have unstable vibrations.", "The values leave out spin–orbit coupling.", "The remaining notes are on the crystal's structure and ground state.", "The gap in r²SCAN is typically 20 to 30% too narrow, by our tests."], "structure": {"cell": {"a": 14.771, "b": 3.819, "c": 10.272, "beta": 133.09}, "sites": [["Pb", "4i", 0.4166, 0, 0.1605], ["Ti", "4i", 0.1214, 0, 0.5469], ["Ti", "4i", 0.16, 0, 0.2255], ["O", "2a", 0, 0, 0], ["O", "4i", 0.0617, 0, 0.6632], ["O", "4i", 0.1202, 0, 0.3527], ["O", "4i", 0.3021, 0, 0.758], ["O", "4i", 0.3517, 0, 0.4293], ["F", "4i", 0.2147, 0, 0.064]], "relaxed_in": "r²SCAN", "starting_structure": "a calculated one from the Materials Project"}, "values": {"bulk_modulus_GPa": 130, "shear_modulus_GPa": 60.6, "young_modulus_GPa": 157, "poisson_ratio": 0.3, "elastically_stable": true, "elastic_constants_GPa": {"C11": 200, "C12": 103, "C13": 81.0, "C22": 286, "C23": 103, "C33": 164, "C44": 80.0, "C55": 49.1, "C66": 63.3, "C15": 19.8, "C25": 12.7, "C35": 3.8, "C46": 3.7}, "density_g_per_cm3": 6.18, "hydrostatic_bulk_modulus_GPa": 124, "bulk_modulus_bounds_GPa": [124, 136], "shear_modulus_bounds_GPa": [58.5, 62.7], "universal_anisotropy_index": 0.46, "bulk_over_shear_modulus": 2.15, "young_moduli_along_x_y_z_GPa": [142, 204, 115], "linear_compressibilities_along_x_y_z_per_TPa": [3.02, 1.06, 3.97], "longitudinal_sound_speed_km_per_s": 5.84, "transverse_sound_speed_km_per_s": 3.13, "mean_sound_speed_km_per_s": 3.5, "debye_temperature_K": 449, "minimum_lattice_thermal_conductivity_W_per_m_K": 1.3}, "ground_state": {"method": "r²SCAN", "program": "dft", "energy_above_hull_meV_per_atom": 0, "magnetic_order": "none"}, "run_times": {"this_property": ["r²SCAN relaxation in a fixed cell for the elastic constants, 9 runs (17 atoms, 81 k-points): from 9 s (2 steps) to 31 s (7 steps) on 16 vCPUs (AMD EPYC), summing to 3.2 min."]}}